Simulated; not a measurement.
{"material": "amorphous SiO₂/largely crystalline HfO₂ with an oxide layer of 75% Rb and 25% Ge", "family": "dipole layers between amorphous silica and largely crystalline hafnia", "design": {"dopant": "Rb", "codopant": "Ge", "share": 25}, "added_cations_1e14_per_cm2": {"Ge": 1.81, "Rb": 5.44}, "method": "Learned potentials made this structure. NEP89 quenched the two films, and PET-MAD relaxed them, and then, with every mass set to 25 u, melted the middle of the stack at 5000 K, held it at 3200 K for 4.5 ps, cooled it to 1400 K in 9 ps and then to 100 K, and relaxed it. r²SCAN at 500 eV (PAW, Γ point, dipole correction) then relaxed it for up to 12 steps, towards 0.12 eV/Å. Atoms tagged 0 stayed where the potentials put them, and those tagged 2 moved as one body. The undoped stacks' and crystalline oxides' values were calculated beforehand in the DFT code, with the same PAW files. A threshold shift is the vacuum step of a blank, which is the same stack with a layer of HfO₂, less this stack's.", "check_against_measurements": "This method missed its check: for six elements, differences between mean shifts were 0.32 V off, where 0.25 was allowed and predicting no change gives 0.44. That supports a large change's direction, and not its size. The other quantities are unchecked. No measured shift was compared for Ge. No measured shift was compared for Rb.", "limits": "There is no silicon channel, gate metal or fixed charge, and the layer was put at the interface by hand. The potentials have no explicit long-range electrostatics. PET-MAD's energies favour large dipoles more than r²SCAN's do, so it probably exaggerates differences between layers. The slab's free faces can set its gap. The melt's height is fixed by an assumed volume for each oxide, which the added thickness mostly repeats.", "note": "This is one small glass. Its step scatters from glass to glass by 0.6 to 1.2 V, depending on the layer, so only the mean of many is a prediction. A state's shares are as the DFT code divides it among the atoms, and another division would give other shares.", "zero_of_the_shifts": "The blank only adds HfO₂ to HfO₂, which should shift nothing, yet its vacuum step lies 0.26 ± 0.05 V from that of the stack with no layer, for an unknown cause. So the zero of these shifts is unsure by about that much, and those from the blank were mostly more negative than the measured ones.", "threshold_shift_of_all_cells_V": {"mean": -1.638, "standard_error": 0.102, "cells": 123, "mean_from_the_stack_with_no_layer": -1.373}, "r2SCAN": {"vacuum_step_hafnia_less_silica_eV": -1.179, "slab_gap_eV": 3.825, "highest_filled_state_shares": {"Si": 0.06, "O": 0.93, "Hf": 0.0, "Ge": 0.0, "Rb": 0.01}, "lowest_empty_state_shares": {"Si": 0.02, "O": 0.57, "Hf": 0.09, "Ge": 0.2, "Rb": 0.12}, "threshold_shift_V": -0.239, "largest_force_left_eV_per_angstrom": 0.099, "dopants": {"Ge": {"effective_coordination_number": 3.95, "oxygen_bond_angstrom": 1.76, "share_of_its_oxygens_on_Si": 0.14, "share_of_its_oxygens_on_Hf": 0.71}, "Rb": {"effective_coordination_number": 5.59, "oxygen_bond_angstrom": 2.957, "share_of_its_oxygens_on_Si": 0.65, "share_of_its_oxygens_on_Hf": 0.35}}, "Si_O_Si_bridges": 44, "oxygens_on_one_Si": 7, "O_O_bonds": 0}, "structure_from_the_learned_potentials": {"cell_angstrom": [10.5, 10.5, 29.0], "elements": "Si O O Si Si Si Si O O Si Si O Si O O O O O O Si O O Si O O O O Si O Si O Si O O O O O O Si O O O Si O Si O Si Si O Si O Si Si O O Si O O O O O O O Si O Si O O O O O O O O O Hf Hf Hf O O O Hf O Hf O Hf O Hf Hf Hf O O O Hf O O Hf Hf O O Hf Hf O O O Hf O O Hf O O Hf O O O O O Hf Hf O O Hf O O Hf O O Hf Hf O O O O O O O O O O O Hf O O O O Ge O Rb Ge Rb O O Rb Rb Rb O O O Rb", "tags": "000110000011010101110110011001011111011101001111100011011110010010101010121212222212222122112112112121211122111211212122112212222111211211211122111111111111111", "positions_angstrom": [[0.76, 0.581, 5.721], [4.452, 4.374, 7.887], [8.65, 3.185, 6.61], [6.581, 5.088, 12.868], [10.043, 3.607, 10.153], [4.683, 7.5, 6.42], [5.706, 1.906, 5.813], [0.191, 9.733, 6.427], [2.17, 0.05, 5.068], [8.631, 1.666, 6.021], [7.37, 7.271, 10.706], [6.734, 8.738, 10.982], [9.533, 9.768, 7.57], [0.333, 0.903, 12.302], [4.379, 6.017, 5.807], [0.687, 4.498, 10.88], [1.183, 1.844, 6.646], [1.839, 0.146, 10.319], [6.674, 3.471, 12.525], [7.7, 2.33, 11.881], [5.341, 3.475, 5.548], [5.478, 10.213, 9.373], [6.172, 5.979, 15.096], [3.704, 10.429, 7.323], [3.813, 7.754, 7.776], [4.95, 10.304, 12.096], [8.73, 3.294, 11.084], [9.352, 4.511, 7.214], [2.787, 3.875, 5.91], [2.196, 4.165, 11.477], [4.206, 8.718, 5.43], [9.603, 0.367, 13.168], [10.213, 9.779, 9.043], [8.456, 1.568, 13.163], [8.958, 9.488, 12.632], [7.034, 1.105, 11.045], [7.197, 1.58, 5.27], [8.885, 7.25, 11.237], [3.571, 3.476, 8.972], [6.593, 6.064, 11.558], [8.646, 0.603, 7.263], [3.405, 4.366, 10.326], [1.56, 3.396, 6.857], [2.054, 3.38, 8.402], [2.22, 7.645, 7.848], [5.233, 5.394, 13.788], [9.831, 8.077, 12.297], [1.182, 1.438, 11.034], [1.919, 8.272, 9.275], [7.62, 7.162, 7.569], [9.89, 1.242, 5.027], [4.726, 0.668, 8.353], [6.009, 10.25, 10.952], [2.226, 2.501, 11.635], [8.622, 8.436, 7.566], [0.937, 9.342, 9.994], [7.206, 6.885, 9.13], [4.013, 1.92, 9.216], [6.112, 5.006, 16.374], [9.582, 4.357, 8.81], [0.354, 4.46, 6.578], [0.566, 8.618, 11.36], [4.675, 0.869, 5.093], [4.265, 4.461, 6.262], [0.177, 2.118, 9.959], [3.661, 10.243, 5.698], [1.275, 7.011, 6.86], [8.454, 5.859, 6.985], [2.552, 4.938, 12.776], [5.608, 1.663, 7.43], [7.559, 5.527, 14.129], [6.298, 7.531, 6.682], [2.269, 1.592, 20.185], [6.522, 1.578, 23.97], [10.194, 10.316, 18.536], [5.084, 1.577, 22.444], [6.11, 1.698, 18.468], [10.34, 5.073, 22.44], [6.197, 10.326, 22.158], [8.967, 5.071, 23.908], [3.671, 6.833, 21.965], [10.334, 1.577, 22.442], [2.254, 8.674, 19.866], [5.082, 8.578, 22.45], [3.669, 10.33, 21.962], [7.67, 10.326, 23.542], [8.929, 3.317, 21.957], [3.439, 6.813, 19.821], [7.672, 6.825, 23.543], [7.673, 3.322, 23.54], [2.01, 6.709, 18.271], [2.274, 5.101, 20.237], [3.711, 8.582, 23.922], [0.852, 5.082, 18.813], [7.511, 5.051, 19.951], [8.922, 6.827, 21.958], [3.4, 10.351, 19.873], [8.635, 10.332, 19.83], [1.27, 8.578, 23.97], [10.034, 5.105, 20.345], [2.42, 6.827, 23.547], [8.631, 3.32, 19.823], [6.206, 3.325, 22.149], [10.024, 3.458, 18.348], [2.426, 0.469, 18.059], [3.421, 3.361, 19.861], [0.956, 3.325, 22.149], [6.528, 5.073, 23.97], [0.799, 1.742, 18.634], [6.049, 7.52, 15.382], [10.013, 6.748, 18.302], [2.422, 3.325, 23.544], [2.022, 3.443, 18.347], [2.701, 0.082, 15.373], [0.949, 6.827, 22.156], [4.814, 8.61, 20.297], [0.947, 10.328, 22.156], [8.629, 6.814, 19.837], [2.418, 10.328, 23.546], [8.963, 8.577, 23.913], [7.308, 6.896, 18.222], [6.083, 8.466, 18.643], [3.713, 1.578, 23.919], [3.678, 3.324, 21.961], [6.057, 5.085, 18.434], [6.198, 6.828, 22.159], [1.276, 5.074, 23.97], [10.334, 8.578, 22.442], [5.089, 5.074, 22.446], [10.033, 8.468, 20.283], [4.848, 1.405, 20.103], [0.865, 8.948, 16.576], [8.919, 10.328, 21.956], [4.791, 5.109, 20.289], [0.556, 1.57, 16.582], [6.523, 8.576, 23.973], [7.33, 3.246, 18.138], [7.523, 8.581, 20.102], [1.27, 1.58, 23.971], [7.536, 1.571, 20.012], [0.717, 8.422, 18.554], [4.411, 9.601, 17.985], [3.716, 5.076, 23.915], [8.963, 1.572, 23.915], [4.8, 6.782, 18.357], [3.69, 0.253, 16.834], [10.118, 0.063, 14.665], [3.83, 7.318, 11.472], [0.92, 0.042, 15.87], [3.94, 2.728, 13.993], [4.815, 3.383, 18.421], [10.346, 7.374, 13.58], [8.769, 3.208, 15.709], [8.866, 7.766, 15.753], [6.227, 9.98, 14.401], [5.047, 1.296, 16.606], [10.03, 1.662, 20.292], [7.081, 10.289, 18.235], [2.179, 6.7, 14.819]]}, "structure_after_r2SCAN": {"cell_angstrom": [10.5, 10.5, 29.0], "elements": "Si O O Si Si Si Si O O Si Si O Si O O O O O O Si O O Si O O O O Si O Si O Si O O O O O O Si O O O Si O Si O Si Si O Si O Si Si O O Si O O O O O O O Si O Si O O O O O O O O O Hf Hf Hf O O O Hf O Hf O Hf O Hf Hf Hf O O O Hf O O Hf Hf O O Hf Hf O O O Hf O O Hf O O Hf O O O O O Hf Hf O O Hf O O Hf O O Hf Hf O O O O O O O O O O O Hf O O O O Ge O Rb Ge Rb O O Rb Rb Rb O O O Rb", "tags": "000110000011010101110110011001011111011101001111100011011110010010101010121212222212222122112112112121211122111211212122112212222111211211211122111111111111111", "positions_angstrom": [[0.76, 0.581, 5.721], [4.452, 4.374, 7.887], [8.65, 3.185, 6.61], [6.48, 5.045, 12.79], [10.006, 3.577, 10.14], [4.683, 7.5, 6.42], [5.706, 1.906, 5.813], [0.191, 9.733, 6.427], [2.17, 0.05, 5.068], [8.631, 1.666, 6.021], [7.323, 7.246, 10.674], [6.671, 8.697, 10.966], [9.533, 9.768, 7.57], [0.277, 0.908, 12.302], [4.379, 6.017, 5.807], [0.627, 4.47, 10.89], [1.183, 1.844, 6.646], [1.822, 0.13, 10.349], [6.59, 3.434, 12.445], [7.624, 2.302, 11.811], [5.341, 3.475, 5.548], [5.436, 10.177, 9.362], [5.957, 5.953, 14.974], [3.704, 10.429, 7.323], [3.813, 7.754, 7.776], [4.921, 10.275, 12.097], [8.664, 3.254, 11.021], [9.352, 4.511, 7.214], [2.787, 3.875, 5.91], [2.143, 4.162, 11.474], [4.206, 8.718, 5.43], [9.5, 0.346, 13.084], [10.214, 9.769, 9.044], [8.36, 1.545, 13.096], [8.88, 9.484, 12.485], [6.969, 1.076, 10.977], [7.197, 1.58, 5.27], [8.844, 7.226, 11.178], [3.567, 3.48, 8.979], [6.55, 6.034, 11.502], [8.646, 0.603, 7.263], [3.365, 4.365, 10.335], [1.56, 3.396, 6.857], [2.054, 3.38, 8.402], [2.226, 7.62, 7.888], [5.093, 5.342, 13.635], [9.761, 8.064, 12.247], [1.142, 1.424, 11.033], [1.926, 8.263, 9.303], [7.62, 7.162, 7.569], [9.89, 1.242, 5.027], [4.726, 0.668, 8.353], [5.962, 10.212, 10.936], [2.178, 2.498, 11.625], [8.622, 8.436, 7.566], [0.926, 9.326, 10.008], [7.176, 6.867, 9.104], [4.025, 1.926, 9.223], [5.812, 5.008, 16.258], [9.582, 4.357, 8.81], [0.354, 4.46, 6.578], [0.542, 8.591, 11.366], [4.675, 0.869, 5.093], [4.265, 4.461, 6.262], [0.15, 2.094, 9.94], [3.661, 10.243, 5.698], [1.286, 6.996, 6.888], [8.454, 5.859, 6.985], [2.454, 4.932, 12.786], [5.608, 1.663, 7.43], [7.401, 5.488, 14.093], [6.298, 7.531, 6.682], [1.94, 1.573, 20.083], [6.181, 1.564, 23.858], [9.905, 10.3, 18.424], [4.743, 1.563, 22.332], [5.826, 1.695, 18.363], [9.999, 5.058, 22.328], [5.855, 10.312, 22.045], [8.626, 5.057, 23.796], [3.33, 6.818, 21.853], [9.993, 1.562, 22.329], [1.947, 8.681, 19.734], [4.741, 8.564, 22.338], [3.328, 10.316, 21.85], [7.328, 10.311, 23.43], [8.588, 3.303, 21.845], [3.131, 6.805, 19.706], [7.331, 6.811, 23.43], [7.332, 3.308, 23.428], [1.709, 6.689, 18.167], [1.96, 5.086, 20.136], [3.37, 8.568, 23.81], [0.554, 5.067, 18.722], [7.193, 5.035, 19.83], [8.581, 6.813, 21.845], [3.098, 10.351, 19.755], [8.331, 10.32, 19.715], [0.929, 8.563, 23.857], [9.711, 5.09, 20.232], [2.078, 6.813, 23.434], [8.326, 3.305, 19.707], [5.864, 3.311, 22.037], [9.738, 3.436, 18.243], [2.206, 0.546, 17.929], [3.115, 3.34, 19.743], [0.615, 3.31, 22.037], [6.187, 5.059, 23.858], [0.505, 1.734, 18.521], [5.819, 7.505, 15.187], [9.706, 6.729, 18.19], [2.08, 3.31, 23.431], [1.732, 3.44, 18.234], [2.459, 0.07, 15.254], [0.608, 6.812, 22.044], [4.492, 8.595, 20.189], [0.606, 10.314, 22.044], [8.314, 6.798, 19.724], [2.076, 10.314, 23.434], [8.622, 8.563, 23.8], [7.006, 6.892, 18.109], [5.788, 8.46, 18.556], [3.371, 1.563, 23.806], [3.337, 3.309, 21.849], [5.75, 5.075, 18.324], [5.856, 6.814, 22.046], [0.935, 5.06, 23.857], [9.992, 8.563, 22.33], [4.748, 5.06, 22.333], [9.71, 8.461, 20.17], [4.534, 1.396, 19.987], [0.668, 8.937, 16.512], [8.578, 10.313, 21.843], [4.472, 5.094, 20.165], [0.287, 1.552, 16.475], [6.182, 8.562, 23.86], [7.046, 3.228, 18.011], [7.208, 8.565, 20.013], [0.929, 1.566, 23.859], [7.218, 1.563, 19.908], [0.411, 8.396, 18.46], [4.129, 9.586, 17.872], [3.375, 5.062, 23.802], [8.622, 1.558, 23.803], [4.496, 6.774, 18.25], [3.451, 0.248, 16.71], [9.912, -0.033, 14.591], [3.761, 7.408, 11.673], [0.7, 0.024, 15.79], [3.887, 2.641, 13.903], [4.524, 3.361, 18.309], [10.209, 7.357, 13.555], [8.592, 3.259, 15.612], [8.65, 7.726, 15.648], [6.203, 10.018, 14.417], [4.832, 1.26, 16.474], [9.705, 1.64, 20.172], [6.809, 10.269, 18.132], [2.02, 6.693, 14.878]]}, "run_times": ["melt and quench of 2 cells with the learned potential PET-MAD, 64 runs (159 atoms): 2,054 to 6,371 s each on 4 vCPUs (AMD EPYC, Intel Xeon).", "r²SCAN relaxation, 125 runs (159 atoms): 105 to 773 s each on 16 vCPUs (AMD EPYC, Intel Xeon).", "HSE06 single point, 4 runs (159 atoms): 440 to 1,208 s each on 16 vCPUs (AMD EPYC, Intel Xeon)."]}